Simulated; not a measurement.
{"formula": "Pd2CrSe4", "space_group": "P4_122", "property": "magnetic ground state among collinear orders", "method": {"name": "r²SCAN", "program": "dft", "known_error": "On metals of V to Ni other than oxides and halides in our tests, it told rightly whether a magnet has a net moment or is an antiferromagnet in 82 of 96, made strong magnets' net moments 14% too large on average, and gave moments to 13 of 22 that have no magnetic order. Its competing phases and elements may have used any of our builds. Put on one zero, their energies agreed within 0.13 meV per atom in nine of ten, but about one magnetic run in fifty ended in another state."}, "notes": ["The moments are spins alone, and a site's is that within a sphere whose radius is about 0.4 of its atom's shortest bond.", "A label such as Pd2 counts that element's sites, in the structure's order.", "Plain r²SCAN's moments in the antiferromagnetic metals that we tested were about right where the measured ones are large, but 1 to 2 μB too high where those are about 2 μB or less. Plain r²SCAN also gives moments, small or large, to many metals that have no magnetic order.", "Without a U, r²SCAN can turn an insulating sulfide or selenide with moments into a metal, as r²SCAN did GaV₄S₈ in our tests, though most such metals had no gap in HSE06 either."], "caution": "Some of these results are doubtful; see the notes after them.", "structure": {"cell": {"a": 7.426, "c": 10.536}, "sites": [["Pd", "4a", 0, 0.2565, 0], ["Pd", "4c", 0.2421, 0.2421, 0.375], ["Cr", "4b", 0.5, 0.2561, 0], ["Se", "8d", 0.0247, 0.2514, 0.7608], ["Se", "8d", 0.2521, 0.4867, 0.9895]], "relaxed_in": "r²SCAN", "starting_structure": "a calculated one from the Alexandria database"}, "values": {"magnetic_order": "antiferromagnetic", "kind_of_order_is_decided_in_this_method": false, "net_moment_μB_per_formula_unit": 0.0, "site_moments_μB": {"Pd2": [0.05, -0.05], "Cr": [2.85, -2.85], "Se1": [0.05, -0.05], "Se2": [0.09, -0.09]}, "list_of_orders": [{"order": "the ground state's order (spins opposed in none of the Cr–Cr pairs at 3.67 Å, none at 6.39 Å and all at 6.46 Å)", "energy_meV_per_magnetic_atom": -6.8}, {"order": "parallel spins", "energy_meV_per_magnetic_atom": 0}, {"order": "spins opposed in half of the Cr–Cr pairs at 3.67 Å, all at 6.39 Å and half at 6.46 Å", "energy_meV_per_magnetic_atom": 6.0}, {"order": "spins opposed in half of the Cr–Cr pairs at 3.67 Å, half at 6.39 Å and half at 6.46 Å", "energy_meV_per_magnetic_atom": 18.2}, {"order": "spins opposed in all of the Cr–Cr pairs at 3.67 Å, none at 6.39 Å and none at 6.46 Å", "energy_meV_per_magnetic_atom": 18.7}]}, "ground_state": {"method": "r²SCAN", "program": "dft", "energy_above_hull_meV_per_atom": 43}, "notes_on_the_results": {"notes": ["By their coarse meshes of k-points, the list's energies can be several meV off.", "The magnetic order is undecided, since the lowest states are too close to rank with confidence. One of them has a net moment of 2.7 μB per formula unit, and the values are for another. Spins are parallel out to 6.39 Å, and opposed in all of the Cr–Cr pairs at 6.46 Å and in all at 6.50 Å. The spins form (110) layers 2.7 Å apart, two up and two down.", "This is the lowest state found from eight collinear starts. The list's distances and energies, per Cr, are from rougher runs with fewer k-points, on the structure relaxed from parallel spins. With the full k-points, and relaxed only where that promised a gain, this state lies 2.4 meV per Cr below parallel spins. Relaxing this order promised next to no gain, so its structure is the one to which the parallel start relaxed. The list leaves out further states, from +20 up."]}}